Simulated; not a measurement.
{"formula": "ZnAuF6", "space_group": "P2_1/c", "property": "phonon spectrum", "method": {"name": "harmonic phonons by finite displacements in r²SCAN", "program": "The DFT code for the forces and phonopy 4.13 for the interpolation, with our own scripts for the force constants and sums", "known_error": "In our tests of r²SCAN on magnetic insulators, mostly with a U, the highest optical frequency at Γ, without any longitudinal shift, was typically 1% from the measured one and at worst 35% (17 crystals), and the entropy, which lacks the spins' part, up to 22% too low (4)."}, "notes": ["The force constants are from frozen waves at 8 distinct wavevectors, on a superlattice that is at least 10 Å across.", "Its magnetic state has less symmetry than its space group, as has any distortion that comes with it, which can split modes, and where it makes two kinds of one named point, the softer is listed.", "The LO–TO splitting is from Born charges and ε∞ found by perturbation theory with PBEsol+U, on the crystal as relaxed in PBEsol+U, with a U of 2.5 eV on Au, so the longitudinal modes and the highest frequency are less sure than the rest.", "The optical frequencies at Γ are without the shift of the longitudinal modes.", "The sums over the modes are given whether or not the crystal survives to each temperature, and leave out anharmonicity, thermal expansion and the spins' part.", "An instability between the calculated wavevectors could be missed, as could a weak one to a uniform strain.", "The Debye temperature is that of a Debye spectrum with the same mean frequency, and can lie far from the usual one, which rests on the sound waves.", "The dispersion's lines are in the reciprocal axes of the conventional cell, and run from Γ up to the wave that doubles the primitive cell. A point with * is interpolated, which is least sure for the lowest branches, and can make a real mode imaginary. At ζ = 0 the longitudinal modes have their shift for that direction. The moments make some equivalent directions unlike. Each line is only one of those, and its indices don't say which.", "Wavevectors q are in the reciprocal axes of the conventional cell.", "The values leave out spin–orbit coupling.", "The remaining notes are on the crystal's structure and ground state.", "r²SCAN can choose the wrong magnetic order, or give one to a crystal that really has none."], "caution": "The crystal's structure or ground state is in some doubt; see the notes after the results.", "values": {"has_imaginary_modes": false, "highest_frequency_cm-1": 611, "optical_frequencies_at_gamma_cm-1": [48, 51, 74, 107, 112, 120, 131, 136, 140, 146, 151, 154, 156, 160, 161, 164, 173, 192, 200, 203, 217, 222, 228, 232, 236, 247, 260, 279, 288, 295, 296, 319, 327, 405, 420, 430, 487, 498, 498, 530, 558, 564, 571, 573, 574], "highest_longitudinal_frequency_at_gamma_cm-1": 604, "frequencies_at_zone_boundary_cm-1": {"q = (0, 0, 1/2)": [30, 30, 31, 31, 87, 87, 103, 103, 121, 121, 132, 132, 141, 142, 157, 157, 162, 162, 177, 177, 205, 205, 216, 217, 227, 228, 242, 242, 254, 254, 276, 276, 293, 293, 325, 325, 425, 425, 445, 447, 498, 498, 543, 545, 572, 573, 596, 596], "q = (0, 1/2, 0)": [42, 42, 74, 74, 90, 91, 93, 93, 110, 110, 125, 126, 134, 134, 140, 140, 160, 160, 177, 177, 199, 199, 218, 218, 233, 233, 251, 251, 268, 268, 274, 274, 287, 287, 300, 301, 413, 414, 465, 466, 500, 501, 545, 546, 568, 568, 597, 597], "q = (1/2, 0, 1/2)": [43, 43, 76, 76, 90, 90, 103, 103, 106, 106, 116, 116, 150, 150, 152, 152, 157, 158, 174, 174, 210, 210, 214, 214, 232, 232, 254, 254, 265, 265, 271, 271, 284, 285, 304, 304, 416, 417, 465, 466, 496, 497, 547, 548, 569, 569, 589, 590], "q = (1/2, 1/2, 1/2)": [49, 49, 53, 53, 78, 78, 98, 98, 113, 113, 140, 140, 146, 146, 148, 148, 157, 157, 176, 176, 183, 183, 216, 216, 219, 220, 238, 238, 253, 253, 285, 285, 291, 291, 337, 337, 403, 405, 479, 479, 496, 496, 534, 536, 566, 566, 580, 580], "q = (1/2, 1/2, 0)": [59, 59, 66, 66, 89, 89, 92, 92, 108, 108, 129, 129, 143, 143, 147, 147, 150, 150, 178, 178, 208, 208, 210, 210, 228, 228, 241, 242, 253, 253, 274, 274, 291, 292, 336, 336, 417, 419, 460, 461, 496, 496, 532, 534, 578, 578, 580, 580], "q = (0, 1/2, 1/2)": [73, 73, 83, 83, 87, 88, 97, 97, 101, 101, 112, 112, 132, 133, 141, 141, 151, 151, 184, 184, 211, 212, 228, 228, 234, 234, 252, 252, 263, 263, 275, 275, 285, 286, 295, 295, 437, 438, 440, 441, 501, 501, 548, 549, 551, 552, 611, 611], "q = (1/2, 0, 0)": [73, 74, 80, 83, 86, 91, 98, 99, 102, 105, 110, 114, 127, 131, 138, 161, 170, 175, 177, 181, 200, 212, 222, 228, 233, 249, 252, 258, 258, 262, 268, 281, 284, 291, 292, 294, 434, 437, 438, 448, 496, 499, 550, 551, 552, 554, 604, 605]}, "dispersion_cm-1": {"(ζ, 0, 0)": {"ζ = 0": [0, 0, 0, 48, 51, 74, 107, 112, 120, 131, 136, 142, 151, 151, 154, 156, 161, 164, 173, 175, 192, 200, 203, 218, 222, 228, 233, 236, 247, 260, 279, 291, 296, 303, 326, 327, 405, 420, 430, 487, 498, 509, 530, 558, 566, 573, 574, 593], "ζ = 1/4*": [45, 47, 54, 60, 60, 84, 103, 108, 112, 119, 127, 141, 141, 142, 148, 150, 159, 164, 168, 188, 202, 207, 214, 223, 225, 239, 241, 244, 254, 256, 273, 286, 292, 294, 312, 315, 417, 425, 438, 472, 497, 501, 539, 553, 560, 565, 590, 599], "ζ = 1/2": [73, 74, 80, 83, 86, 91, 98, 99, 102, 105, 110, 114, 127, 131, 138, 161, 170, 175, 177, 181, 200, 212, 222, 228, 233, 249, 252, 258, 258, 262, 268, 281, 284, 291, 292, 294, 434, 437, 438, 448, 496, 499, 550, 551, 552, 554, 604, 605]}, "(0, ζ, 0)": {"ζ = 0": [0, 0, 0, 48, 51, 74, 107, 112, 120, 131, 139, 140, 146, 151, 154, 157, 160, 164, 172, 173, 192, 200, 203, 217, 222, 232, 233, 236, 247, 260, 279, 288, 295, 296, 319, 327, 405, 420, 430, 487, 498, 519, 530, 558, 564, 571, 573, 598], "ζ = 1/4*": [21, 44, 53, 63, 65, 74, 105, 106, 113, 121, 132, 133, 139, 146, 147, 148, 159, 162, 167, 185, 195, 199, 209, 220, 226, 234, 240, 245, 253, 265, 275, 284, 291, 294, 309, 314, 409, 417, 442, 476, 504, 513, 535, 554, 565, 571, 581, 599], "ζ = 1/2": [42, 42, 74, 74, 90, 91, 93, 93, 110, 110, 125, 126, 134, 134, 140, 140, 160, 160, 177, 177, 199, 199, 218, 218, 233, 233, 251, 251, 268, 268, 274, 274, 287, 287, 300, 301, 413, 414, 465, 466, 500, 501, 545, 546, 568, 568, 597, 597]}, "(0, 0, ζ)": {"ζ = 0": [0, 0, 0, 48, 51, 74, 107, 112, 120, 131, 136, 141, 151, 154, 156, 156, 161, 163, 173, 185, 192, 200, 203, 217, 222, 228, 232, 236, 247, 260, 279, 293, 295, 296, 323, 327, 405, 420, 430, 487, 498, 498, 530, 558, 571, 573, 574, 604], "ζ = 1/4*": [14, 15, 44, 44, 48, 88, 106, 109, 119, 127, 130, 140, 141, 155, 157, 157, 158, 159, 173, 187, 194, 207, 211, 216, 224, 230, 233, 240, 246, 259, 278, 287, 293, 294, 323, 327, 417, 421, 429, 475, 498, 498, 533, 554, 572, 573, 583, 603], "ζ = 1/2": [30, 30, 31, 31, 87, 87, 103, 103, 121, 121, 132, 132, 141, 142, 157, 157, 162, 162, 177, 177, 205, 205, 216, 217, 227, 228, 242, 242, 254, 254, 276, 276, 293, 293, 325, 325, 425, 425, 445, 447, 498, 498, 543, 545, 572, 573, 596, 596]}}, "density_of_states": {"bin_width_cm-1": 40, "percent_of_modes": [1, 9, 12, 15, 7, 12, 10, 8, 2, 0, 5, 4, 4, 5, 6, 1]}, "mean_frequency_cm-1": 261, "mean_frequency_by_element_cm-1": {"Zn": 185, "Au": 169, "F": 290}, "debye_temperature_of_the_mean_frequency_K": 501, "widest_gap_cm-1": 66, "branch_groups": [{"branches": 36, "range_cm-1": [0, 337], "kinetic_energy_percent": {"F": 70, "Zn": 16, "Au": 15}}, {"branches": 6, "range_cm-1": [403, 522], "kinetic_energy_percent": {"F": 93}}, {"branches": 6, "range_cm-1": [530, 611], "kinetic_energy_percent": {"F": 89}}], "zero_point_energy_meV_per_atom": 48.6, "vibrational_free_energy_meV_per_atom": {"50 K": 48, "100 K": 45, "200 K": 31, "298 K": 8, "600 K": -103, "1000 K": -307}, "vibrational_entropy_J_per_K_mol_atoms": {"50 K": 2.7, "100 K": 8.3, "200 K": 18.7, "298 K": 26.6, "600 K": 42.6, "1000 K": 55.0}, "isochoric_heat_capacity_J_per_K_mol_atoms": {"50 K": 5.1, "100 K": 11.5, "200 K": 18.3, "298 K": 21.3, "600 K": 23.9, "1000 K": 24.5}, "isochoric_specific_heat_at_298_K_J_per_g_K": 0.452, "mean_on_site_force_constant_N_per_m": {"Zn": 177, "Au": 641, "F": 123}, "rms_displacement_along_one_axis_at_298_K_Å": {"Zn": 0.101, "Au": 0.088, "F": 0.129}, "rms_displacement_along_one_axis_at_0_K_Å": {"Zn": 0.044, "Au": 0.031, "F": 0.067}, "rms_displacement_by_axis_at_298_K_Å": {"Zn": {"a": 0.103, "b": 0.095, "c": 0.106}, "Au": {"a": 0.089, "b": 0.087, "c": 0.091}, "F": {"a": 0.13, "b": 0.129, "c": 0.131}}}, "structure": {"cell": {"a": 5.245, "b": 5.422, "c": 9.04, "beta": 123.32}, "sites": [["Zn", "2a", 0, 0, 0], ["Au", "2d", 0.5, 0, 0.5], ["F", "4e", 0.0963, 0.2009, 0.4319], ["F", "4e", 0.2749, 0.6915, 0.4404], ["F", "4e", 0.3783, 0.0433, 0.2552]], "relaxed_in": "r²SCAN", "starting_structure": "a calculated one from the Alexandria database"}, "ground_state": {"method": "r²SCAN", "program": "dft", "energy_above_hull_meV_per_atom": 55, "magnetic_order": "antiferromagnetic"}, "notes_on_the_results": {"notes": ["The zone's boundary is listed only where a wave doubles the cell. The softest mode there has 53% of its kinetic energy on Au, 30% on F and 17% on Zn, and moves the atoms mostly along b.", "The forces are those of its calculated antiferromagnetic order at 0 K.", "The remaining notes are on the crystal's structure and ground state.", "Without a U, the gap in r²SCAN of a compound with moments on an open d shell can be several times too narrow."]}, "run_times": {"this_property": ["r²SCAN single point, 235 runs (spin-polarised): from 34 s (32 atoms, 128 k-points) to 2.1 min (64 atoms, 4×4×4 k-mesh) on 16 vCPUs (AMD EPYC), summing to 5.5 h.", "PBEsol+U single point, 4 runs (32 atoms, spin-polarised): from 10 s (24 k-points) to 62 s (128 k-points) on 16 vCPUs (AMD EPYC), summing to 2.1 min.", "PBEsol+U search for the lowest filling of the orbitals (32 atoms, 8 k-points, spin-polarised, light settings): 12 s on 4 vCPUs (AMD EPYC).", "PBEsol+U relaxation (32 atoms, 45 k-points, spin-polarised, 8 steps): 40 s on 16 vCPUs (AMD EPYC).", "PBEsol+U single point with band energies, 2 runs (32 atoms, 96 k-points, spin-polarised): 41 s (bands at 36 k-points) and 85 s (bands at 174 k-points) on 16 vCPUs (AMD EPYC).", "PBEsol+U DFPT permittivity and Born charges with their ground state (32 atoms, 96 k-points, further k-points of its own for the field's response, spin-polarised): 3.1 min on 16 vCPUs (AMD EPYC).", "phonopy, phonon spectrum and thermal properties from given force constants (16 atoms): 6 s on 4 vCPUs (AMD EPYC).", "phonopy, phonon density of states from given force constants (16 atoms): 4 s on 4 vCPUs (AMD EPYC).", "phonopy, phonon dispersion from given force constants (16 atoms): 2 s on 4 vCPUs (AMD EPYC).", "Together these used 91 vCPU-hours."]}}